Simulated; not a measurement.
{"formula": "Mg2HfFe9", "space_group": "R-3m", "property": "orbital make-up of the electronic states", "method": {"name": "r²SCAN, with Löwdin's projections of the states", "program": "our DFT code", "known_error": "In our tests on 61 crystals, our DFT code and VASP agreed within 0.05 eV on a centre and 1 point on a share nine times in ten, but another choice of orbitals often changes a share by 10 to 60% of itself, and typically moves a centre by 0.1 eV, or by 0.3 for an early metal's d and 0.7 for a metal's p."}, "notes": ["Our DFT code projects the states on free atoms' orbitals, made orthogonal by Löwdin's method, and our own script averages over energy, so counts and shares are approximate.", "A shell's centre is the mean energy of the middle 80% of its filled states, over all its element's atoms, and its marks are the means around their 10% and 90% points. Its count includes its share of the bonds, so a formally empty shell has one too.", "Energies are from the Fermi level, and states are counted down to −12 eV, or −17 for Hf 5d. A shell may have gaps between its marks, so its centre is a mean and needn't be a level. Weight in a distant band can pull a mark far out, and the centre too.", "Densities of states are of both spins, and are converged to about 5%, except beside narrow peaks and in dips. Those at the Fermi level are averaged over about 0.1 eV, so beside a steep edge they take in its tail.", "The rest of the states lies in shells that aren't named, such as most elements' outer s, or in no orbital, as between the atoms. Most metals' empty p shells aren't projected on, so their neighbours' counts and shares take in part of that weight.", "These states are calculated without spin–orbit coupling, which would split Hf 5d.", "The remaining notes are on the crystal's structure and ground state.", "r²SCAN puts the magnetic metals Cr, Fe and Co too low in energy beside many of their compounds, so one that has been made can seem unstable, most of all where that element is among its competing phases.", "r²SCAN can give a metal moments that are too large, or that the real one lacks, and can choose the wrong order."], "structure": {"cell": {"a": 4.93, "c": 23.925}, "sites": [["Mg", "6c", 0, 0, 0.1434], ["Hf", "3a", 0, 0, 0], ["Fe", "3b", 0, 0, 0.5], ["Fe", "6c", 0, 0, 0.3331], ["Fe", "18h", 0.1669, 0.8331, 0.25]], "relaxed_in": "r²SCAN", "starting_structure": "a calculated one from the Alexandria database"}, "values": {"filled_shells": {"Hf 5d": {"electrons_per_atom": 3.1, "centre_eV": -2.48, "lower_mark_eV": -4.7, "upper_mark_eV": -0.6}, "Fe 3d": {"electrons_per_atom": 6.8, "centre_eV": -2.43, "lower_mark_eV": -4.3, "upper_mark_eV": -0.7}}, "states_at_the_fermi_level_per_eV_per_atom": 0.63, "mean_states_per_eV_per_atom_in_ranges_from_the_fermi_level": {"−1.5 to 0 eV": 1.14, "−0.3 to 0 eV": 0.72, "0 to 0.3 eV": 0.57, "0 to 1.5 eV": 0.71}, "shares_at_the_fermi_level_percent": {"Fe 3d": 69, "Hf 5d": 6, "the rest": 25}, "states_at_the_fermi_level_per_eV_per_atom_of_its_element": {"Hf 5d": 0.44, "Fe 3d": 0.58}}, "ground_state": {"method": "r²SCAN", "program": "our DFT code", "energy_above_hull_meV_per_atom": 143, "magnetic_order": "ferromagnetic"}, "notes_on_the_results": {"notes": ["Within 1.5 eV of the Fermi level the density of states, per eV and atom and averaged over about 0.1 eV, is highest (1.46) at −1.15 eV. Within 1.5 eV of the Fermi level it is lowest (0.53) at +0.10 eV."]}, "run_times": {"this_property": ["Our DFT code, r²SCAN single point with density of states (12 atoms, 9×9×9 k-mesh, 16×16×16 k-mesh for the density of states, spin-polarised): 2.9 min on 16 vCPUs (Intel Xeon)."]}}